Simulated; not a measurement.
{"formula": "BaRhGe2", "space_group": "Cmcm", "property": "electric field gradients and quadrupole couplings", "method": {"name": "r²SCAN", "program": "dft", "known_error": "In our tests on 74 crystals, 83 quadrupole couplings of various elements lay typically 10% from the measured ones, and within 25% four times in five, though small ones can be far off."}, "notes": ["The gradients are for atoms at rest. Vzz is the tensor's principal value of largest size. A coupling is the size of eQVzz/h, for the isotope's tabulated quadrupole moment Q (Stone, IAEA, INDC(NDS)-0833, 2021). A site's number counts its element's sites in the structure's order."], "caution": "Some of these results are doubtful; see the notes after them.", "values": {"sites": {"Ba": {"Vzz_1e21_V_per_m2": 1.98, "asymmetry": 0.76, "Vzz_axis": "along b (towards a neighbouring Rh)", "isotope": "137Ba", "quadrupole_coupling_size_MHz": 11.3, "highest_NQR_line_MHz": 6.18}, "Rh": {"Vzz_1e21_V_per_m2": 3.71, "asymmetry": 0.96}, "Ge1": {"Vzz_1e21_V_per_m2": 8.31, "asymmetry": 0.35, "isotope": "73Ge", "quadrupole_coupling_size_MHz": 39.4, "highest_NQR_line_MHz": 6.5}, "Ge2": {"Vzz_1e21_V_per_m2": 6.24, "asymmetry": 0.81, "isotope": "73Ge", "quadrupole_coupling_size_MHz": 29.6, "highest_NQR_line_MHz": 4.66}}}, "structure": {"cell": {"a": 4.733, "b": 17.793, "c": 4.337}, "sites": [["Ba", "4c", 0, 0.1055, 0.25], ["Rh", "4c", 0, 0.3161, 0.25], ["Ge", "4c", 0, 0.4574, 0.25], ["Ge", "4c", 0, 0.7513, 0.25]], "relaxed_in": "r²SCAN", "starting_structure": "a guess, made by putting other elements into a known structure and scaling its cell"}, "ground_state": {"method": "r²SCAN", "program": "dft", "energy_above_hull_meV_per_atom": 114, "magnetic_order": "none"}, "notes_on_the_results": {"notes": ["At Rh, Ge1 and Ge2, a coarser mesh of k-points may change the gradient by up to a quarter, or by 0.04 × 10²¹ V/m² where it is small.", "Where the asymmetry is near 1, Vzz's sign and axis say little."]}, "run_times": {"this_property": ["r²SCAN single point with electric field gradients, 2 runs (8 atoms): 16 s (1,024 k-points) and 25 s (2,160 k-points) on 16 vCPUs (AMD EPYC)."]}}